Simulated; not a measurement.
{"formula": "Mg2Co3O8", "space_group": "P-1", "property": "surface energy and band edges", "of": {"face": "(0 1 0)", "terminations": ["O, with O at 0.33 Å and Mg at 0.60 Å beneath it as cut", "O, with O at 0.33 Å and Mg at 0.60 Å beneath it as cut"]}, "method": {"name": "r²SCAN+U (U = 2.3 eV on Co) on a slab, with HSE06 for the band edges that are marked so", "program": "dft", "known_error": "Magnets with a gap are untested, and on ten faces of other crystals ionisation energies were on average 0.8 eV too low in r²SCAN and 0.4 eV off in HSE06, and up to 1.7 and 1.1 too low. No slab in those tests had a U."}, "notes": ["The slab was started in the crystal's magnetic order, and no other was tried at the face.", "The band edges are the crystal's own, and leave out the face's states in the gap, which either side may hold.", "The moments are sizes, for each element's outermost atoms, however deep those lie. Each is within a sphere whose radius is about 0.4 of its atom's shortest bond, so a change in that bond at the face changes the value by that alone.", "The cut breaks 7.7 Co–O (1.77 Å) and 7.7 Mg–O (2.05 Å) bonds per nm², for the two new faces together.", "The slab's two sides end in the same planes, but their atoms may lie differently, so its energy and stress are their means, and any pair of numbers has one for each.", "The slab is bare and stoichiometric. A learned potential (PET-OMat) chose its cut and starting positions, from which r²SCAN+U relaxed it, with its middle held. A reconstruction may have been missed.", "The remaining notes are on the crystal's structure and ground state.", "In our tests on oxides, the gap in r²SCAN with a U missed measured ones by 0.5 eV on average, and was about as often too wide as too narrow.", "r²SCAN+U can choose the wrong magnetic order, or give one to a crystal that really has none.", "With a U, an order of the d orbitals can distort a crystal far more than it really does."], "caution": "Some of these results are doubtful; see the notes after them.", "structure": {"cell": {"a": 4.752, "b": 5.6, "c": 5.744, "alpha": 61.2, "beta": 72.34, "gamma": 89.64}, "sites": [["Mg", "2i", 0.1602, 0.7207, 0.5518], ["Co", "1a", 0, 0, 0], ["Co", "2i", 0.4954, 0.2587, 0.9977], ["O", "2i", 0.0975, 0.6644, 0.2201], ["O", "2i", 0.1007, 0.1161, 0.2225], ["O", "2i", 0.4147, 0.1, 0.79], ["O", "2i", 0.4356, 0.5967, 0.7877]], "relaxed_in": "r²SCAN+U (U = 2.3 eV on Co)", "starting_structure": "a calculated one from the Materials Project", "slab": {"atoms": 78, "thickness_A": 29.0, "surface_cell": {"a": 4.75, "b": 5.74, "gamma": 72.3}}}, "values": {"mean_surface_energy_J_per_m2": 1.25, "ionisation_energy_eV": [7.11, 6.73], "electron_affinity_eV": [5.59, 5.2], "ionisation_energy_hse06_eV": [7.61, 7.36], "electron_affinity_hse06_eV": [5.06, 4.81], "filled_surface_states_above_valence_top_eV": 0.41, "mean_tensile_surface_stress_averaged_over_directions_N_per_m": 0.9, "outer_atoms_move_out_from_slab_middle_A": [{"O": -0.02}, {"O": -0.02}], "moment_within_spheres_of_topmost_atoms_μB": [{"Co": 0.6}, {"Co": 1.97}], "their_moment_within_spheres_in_the_crystal_μB": [{"Co": 0.8}, {"Co": 0.8}]}, "ground_state": {"method": "r²SCAN+U", "program": "dft", "energy_above_hull_meV_per_atom": 90, "magnetic_order": "antiferromagnetic"}, "notes_on_the_results": {"notes": ["In HSE06 the crystal and the slab may have their open shells in different states, so its band edges are less sure.", "In the slab's middle, the orbitals that have a U started from the crystal's own filling. Near its faces they went on from a thinner slab's, which had started from that too. The free atoms were slightly shaken. Some or all of the outer Co ions ended in another filling than the crystal's. The outer ions' other fillings weren't searched, and one may lie lower.", "The remaining notes are on the crystal's structure and ground state.", "The crystal's relaxation began in space group C2/m with 13 atoms in the primitive cell, and didn't keep that symmetry.", "Another structure of this formula, one from the Materials Project in space group P6_3mc, lies 12 meV per atom below the crystal."]}, "run_times": {"this_property": ["The learned potential PET-OMat, first guess at the structure, which DFT may not use (26 atoms): 15 s on 4 vCPUs (AMD EPYC).", "The learned potential PET-OMat, screening and relaxations of candidate slabs, 4 runs: from 42 s (at most 96 atoms, 1 face) to 7.0 min (at most 200 atoms, 8 faces) on 16 vCPUs, summing to 14 min.", "r²SCAN+U relaxation in a fixed cell, 9 runs (spin-polarised): from 30 s (26 atoms, 60 k-points, 7 steps) to 11 min (130 atoms, 8 k-points, cell with vacuum, 6 steps) on 16 vCPUs, summing to 37 min.", "r²SCAN+U single point, 12 runs (spin-polarised): from 14 s (26 atoms, 60 k-points) to 6.5 min (130 atoms, 10 k-points, cell with vacuum) on 16 vCPUs (Intel Xeon), summing to 25 min.", "r²SCAN+U single point with band energies, 4 runs (spin-polarised): from 16 s (26 atoms, 30 k-points, bands at 1 k-point) to 22 min (130 atoms, 10 k-points, bands at 22 k-points, cell with vacuum) on 16 vCPUs (Intel Xeon), summing to 53 min.", "HSE06 single point with band energies (26 atoms, 30 k-points, bands at 6 k-points, spin-polarised): 3.0 min on 16 vCPUs (Intel Xeon).", "HSE06 single point, with its SCF unconverged (78 atoms, 6 k-points, spin-polarised, cell with vacuum): 24 min on 32 vCPUs (Intel Xeon).", "HSE06 single point, with its SCF unconverged, 2 runs (spin-polarised, cell with vacuum): 8.0 min (52 atoms, 9 k-points) and 37 min (78 atoms, 6 k-points) on 16 vCPUs (Intel Xeon).", "HSE06 single point (78 atoms, 6 k-points, spin-polarised, cell with vacuum): 4.1 h on 32 vCPUs (Intel Xeon).", "HSE06 single point (52 atoms, 9 k-points, spin-polarised, cell with vacuum): 98 min on 16 vCPUs (Intel Xeon).", "HSE06 single point, unfinished (78 atoms, 6 k-points, spin-polarised, cell with vacuum): 17 h on 16 vCPUs (Intel Xeon).", "Together these used 483 vCPU-hours.", "These runs were for 3 cuts of its faces together."]}}